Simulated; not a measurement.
{"film": "hydrogenated amorphous carbon (a-C:H) with 36% H", "gas": "HBr", "bond": "C=C", "reaction": "C=C + HBr → C(Br)–CH, an addition that leaves a single bond", "method": "Plane-wave PAW DFT in VASP 6.6.1, at Γ, in fixed periodic cells with one molecule and no spin. The learned potential PET-MAD, with D3(BJ), proposed paths from each bond's roomiest sides, chose the bonds that DFT repeats, and chose the optimiser's steps. r²SCAN+rVV10 converged every minimum and saddle on its own forces at 400 eV, and relaxed down both sides of each saddle. Vibrations, and the energies that an outcome or a doubt quotes, are also at those settings. The other energies are single points at those structures, at 600 eV and with harder PAW datasets for most non-metals, in r²SCAN+rVV10, r²SCAN, rev-vdW-DF2 and PBE0-D3(BJ), of which the last three may prefer other structures. The top and the products were also tried as a triplet and with opposed spins, in r²SCAN+rVV10.", "cells": "The film is modelled by 5 periodic cells, with no surface, which were chosen from 12 for a low energy and a wide gap. Each was built from chosen groups, with no dangling bond, by Wooten, Winer and Weaire's bond switching on our own rough springs, at a chosen 1.75 g/cm³, so its chemistry is assumed, and a deposited film has more defects. The learned potential PET-MAD-S 1.6 then relaxed each, with or without a brief anneal, and kept whichever of 20 or more local disturbances lowered it, and r²SCAN+rVV10 relaxed it to zero stress. This record uses 3 of them, with their atoms relaxed again in VASP.", "atoms_in_a_cell": {"C": 96, "H": 54}, "check_against_measurements": "These reactions missed our check against the literature, which is thin, and covers only H₂O and H₂ at Si–O, Ge–O, Si–Si and Si–N. With zero-point energies, r²SCAN+rVV10's lowest energies of reaction were 0.5 to 1.6 eV under four measured enthalpies, in silica, a sodium silicate and amorphous silicon, with one sign right. That mean error of 1.1 eV, or 530% of their size, misses both our first mark of 35% and the looser 0.3 eV that replaced it. Looking afterwards, we found each measured value between our lowest and typical ones, so these quickly made cells' most strained bonds are probably weaker than those that such measurements see. Only two of three measured orders were right, as H₂ came out harder to free from silicon than from its nitride. Two barriers met their mark of 25% on average, which says little: H₂'s release from silicon was 36% too high, and SiO₂'s typical barrier for H₂O matched a value that a model only extrapolates from the growth of cracks.", "known_errors": "In 14 such reactions of small molecules, all four functionals put the top too low against CCSD(T), by 0.16 to 0.23 eV on average (12 to 18%). So their agreement doesn't bound the error, and a rate may be 10³ to 10⁴ times too high at 25 °C, though tunnelling would raise the true one. Their energies of reaction were 0.03 to 0.05 eV off (4 to 8%). At 26 bonds in films, none of them a sulphide or selenide, our second DFT code agreed in r²SCAN+rVV10 to about 0.01 eV (1 to 2%). So did a 2×2×2 mesh, but for In₂O₃ and silicon's Si–Si, where it was 0.05 to 0.08 eV higher (3 to 13%). The search can miss the molecule's lowest pose near a bond, which leaves a barrier too low. The rest is by the learned potential. In a cell twice as wide, tops moved by 0.05 eV on average (3%) and products by 0.08 eV (13%), mostly down. The choice of random bonds leaves a typical value unsure by about 0.2 eV (11% of a top, and 27% of an energy of reaction), and a lowest value depends on these cells' few most strained bonds. In eight cases of silicon's compounds with no metal, a search with twice the effort moved no lowest or median top or energy of reaction by over 0.07 eV (7% of their mean size).", "definitions": "The molecule H–Y splits across one of the film's bonds M–X, to give M–Y and X–H. Here M is C, X is C, and Y is the molecule's Br. Energies over the free gas include the strain of making room in a cell of fixed volume, which a surface would spare, and which can outweigh the bonds' own energies in a dense film or for a large molecule. The molecule reacts alone, inside the film. A second molecule, a surface, a charge or a radical can lower the barrier greatly. Other reactions, as where H goes to an atom that isn't bonded to M, weren't searched, and may be easier or end lower. These products too may lie lower once they have moved further apart. The top is the path's highest saddle, and the barrier counts from the lowest minimum found before it, which is usually the intact molecule near the bond or bound to M. Its way through the film to that minimum isn't included, and may be the slower step. The potential also proposed other forms of the molecule and of the products near the path's two ends, and the ways between those and the path weren't followed. The energy of reaction is that of the products' lowest form found. Where the film relaxed lower once the gas was taken away, energies count from that. Rates are for one bond, by harmonic transition-state theory, with no tunnelling or back reaction. Only the molecule, M, X and X's own H vibrate, none more softly than 60 cm⁻¹. A prefactor goes with the barrier as given, and so holds the zero-point term. The rate at 1 bar is the rate once there times the chance that a molecule is there, in equilibrium with an ideal gas, and free energies have each gas at 1 bar. The film needn't last at these temperatures.", "search": "The cells have 116 such bonds, counting each from both ends. The potential searched 24 at random, and 24 more whose tops or products were their cell's lowest in a quicker look at the rest. At the random ones it found a saddle at 13, no path at 5, products that didn't last at 5 and other bonds reacting too or instead at 1. Those counts aren't DFT's.", "summary_eV": {"the lowest top over the free gas": {"r²SCAN+rVV10": 0.34, "r²SCAN": 0.72, "rev-vdW-DF2": 0.44, "PBE0-D3(BJ)": 0.42, "note": "Of the 6 bonds studied, the molecule gives its H to M first at 1. M and X stay bonded."}, "the barrier at the bond with the lowest top": {"r²SCAN+rVV10": 1.13, "r²SCAN": 1.12, "rev-vdW-DF2": 1.18, "PBE0-D3(BJ)": 0.97, "note": "Of the 6 bonds studied, the molecule gives its H to M first at 1. It counts from a minimum at which the reaction has already begun. M and X stay bonded."}, "the lowest energy of reaction": {"r²SCAN+rVV10": -1.81, "r²SCAN": -1.44, "rev-vdW-DF2": -1.71, "PBE0-D3(BJ)": -1.89, "note": "M and X stay bonded."}, "a typical top over the free gas": {"r²SCAN+rVV10": 1.7, "r²SCAN": 2.09, "rev-vdW-DF2": 1.69, "PBE0-D3(BJ)": 1.72, "note": "It's over 3 bonds. The potential found a path of this reaction's own at only 13 of 24 random bonds. M and X stay bonded at 3 of them."}, "a typical barrier": {"r²SCAN+rVV10": 1.83, "r²SCAN": 1.84, "rev-vdW-DF2": 1.76, "PBE0-D3(BJ)": 1.82, "note": "It's over 3 bonds. The potential found a path of this reaction's own at only 13 of 24 random bonds. At 1 of them it counts from a minimum at which the reaction has already begun. M and X stay bonded at 3 of them."}, "a typical energy of reaction": {"r²SCAN+rVV10": 1.23, "r²SCAN": 1.61, "rev-vdW-DF2": 1.23, "PBE0-D3(BJ)": 1.12, "note": "It's over 3 bonds. The potential found a path of this reaction's own at only 13 of 24 random bonds. M and X stay bonded at 3 of them."}}, "methods_agree_on": {"the sign of the lowest energy of reaction": true, "the sign of a typical energy of reaction": true, "the order of the bonds' tops": true, "the order of their energies of reaction": true}, "bonds": [{"cell": 1, "atoms_M_and_X": [23, 32], "chosen_for": "a low top", "outcome": "The path has one saddle. The barrier counts from another minimum of the molecule's, which lies 0.05 eV under the path's start. M and X stay bonded in the products.", "over_the_free_gas_and_the_bare_film_eV": {"before the top": {"r²SCAN+rVV10": -0.11, "r²SCAN": 0.26, "rev-vdW-DF2": -0.01, "PBE0-D3(BJ)": -0.13}, "top": {"r²SCAN+rVV10": 0.43, "r²SCAN": 0.81, "rev-vdW-DF2": 0.51, "PBE0-D3(BJ)": 0.61}, "products": {"r²SCAN+rVV10": -0.64, "r²SCAN": -0.26, "rev-vdW-DF2": -0.57, "PBE0-D3(BJ)": -0.61}}, "barrier_eV": {"r²SCAN+rVV10": 0.54, "r²SCAN": 0.55, "rev-vdW-DF2": 0.52, "PBE0-D3(BJ)": 0.74}, "r²SCAN+rVV10": {"zero-point_energies_to_add_eV": {"before the top": 0.06, "top": 0.08, "products": 0.17}, "top's_imaginary_wavenumber_with_the_rest_of_the_film_held_per_cm": 466, "bare_film": {"M's_neighbours_Å": "C 1.34, C 1.51, C 1.52", "X's_neighbours_Å": "H 1.09, C 1.34, C 1.50", "angles_at_X_from_M_degrees": [119, 126], "distances_Å": {"M–X": 1.34}, "Bader_charges": {"M": 0.14, "X": -0.26}, "gap_at_Γ_eV": {"r²SCAN+rVV10": 2.74, "PBE0-D3(BJ)": 4.3}}, "before the top": {"distances_Å": {"M–X": 1.34, "M–Y": 3.08, "Y–H": 1.45, "X–H": 4.41}, "Bader_charges": {"M": -0.14, "X": 0.02, "Y": -0.16, "H": 0.15}, "Y's_neighbours_Å": "H 1.45", "gap_at_Γ_eV": {"r²SCAN+rVV10": 2.76, "PBE0-D3(BJ)": 4.32}}, "top": {"distances_Å": {"M–X": 1.44, "M–Y": 3.04, "Y–H": 2.13, "X–H": 1.14}, "Bader_charges": {"M": -0.03, "X": -0.09, "Y": -0.61, "H": 0.2}, "gap_at_Γ_eV": {"r²SCAN+rVV10": 0.7, "PBE0-D3(BJ)": 2.03}}, "products": {"distances_Å": {"M–X": 1.51, "M–Y": 2.06, "Y–H": 2.86, "X–H": 1.1}, "Bader_charges": {"M": 0.03, "X": 0.03, "Y": -0.23, "H": 0.02}, "Y's_neighbours_Å": "C 2.06", "gap_at_Γ_eV": {"r²SCAN+rVV10": 2.54, "PBE0-D3(BJ)": 4.12}}, "atoms_about_M_at_the_top_Å": "C(M) 0.00 0.00 0.00; C(X) -0.91 0.79 0.80; C 0.65 0.59 -1.17; C 0.37 -1.35 0.50; H(H) -1.86 0.21 0.58; H 1.54 0.01 -1.38; H -0.76 0.57 1.87; H -0.48 -1.78 1.03; H 0.64 -2.01 -0.33; C 1.02 2.04 -0.86; C 1.59 -1.24 1.52; H 1.29 -0.40 2.14; C -1.15 2.28 0.52; H -1.05 0.06 -2.38; H 1.63 2.06 0.05; C -0.14 0.64 -2.55; H 2.66 0.35 0.61; H 2.61 -1.08 -0.38; C 2.78 -0.74 0.65; C -0.27 2.89 -0.61; Br(Y) -2.70 -1.06 -0.92; H -0.85 2.79 1.43; H -2.48 -2.01 1.80; C -2.68 2.59 0.39; H -0.24 1.26 3.68; H -3.22 1.92 1.06; H -1.94 2.31 3.02; H -2.33 -1.45 -3.75; H -4.44 -2.03 0.32; H -2.72 -2.90 -2.88; H -4.48 1.04 -1.92; H -4.18 -3.07 -1.55", "rates": {"25 °C": {"log10_prefactor_per_s": 12.4, "log10_rate_once_there_per_s": 3.2, "log10_rate_at_1_bar_per_s": -3.5, "its_range_over_the_methods": [-9.9, -3.5], "free_energy_of_reaction_eV": 0.0}, "400 °C": {"log10_prefactor_per_s": 12.6, "log10_rate_once_there_per_s": 8.6, "log10_rate_at_1_bar_per_s": 1.4, "its_range_over_the_methods": [-1.5, 1.4], "free_energy_of_reaction_eV": 0.62}, "900 °C": {"log10_prefactor_per_s": 12.7, "log10_rate_once_there_per_s": 10.3, "log10_rate_at_1_bar_per_s": 3.1, "its_range_over_the_methods": [1.5, 3.1], "free_energy_of_reaction_eV": 1.43}}}}, {"cell": 1, "atoms_M_and_X": [27, 24], "chosen_for": "being typical", "outcome": "The path has 2 saddles. M and X stay bonded in the products.", "over_the_free_gas_and_the_bare_film_eV": {"before the top": {"r²SCAN+rVV10": -0.11, "r²SCAN": 0.26, "rev-vdW-DF2": -0.02, "PBE0-D3(BJ)": -0.13}, "top": {"r²SCAN+rVV10": 1.58, "r²SCAN": 1.99, "rev-vdW-DF2": 1.62, "PBE0-D3(BJ)": 1.71}, "products": {"r²SCAN+rVV10": 0.51, "r²SCAN": 0.91, "rev-vdW-DF2": 0.56, "PBE0-D3(BJ)": 0.41}}, "barrier_eV": {"r²SCAN+rVV10": 1.69, "r²SCAN": 1.73, "rev-vdW-DF2": 1.63, "PBE0-D3(BJ)": 1.84}, "r²SCAN+rVV10": {"zero-point_energies_to_add_eV": {"before the top": 0.06, "top": 0.1, "products": 0.21}, "top's_imaginary_wavenumber_with_the_rest_of_the_film_held_per_cm": 141, "each_step's_start,_saddle_and_end_over_the_path's_start,_at_the_search's_settings,_eV": [[0.0, 0.82, 0.79], [0.79, 1.68, 0.62]], "bare_film": {"M's_neighbours_Å": "H 1.09, C 1.34, C 1.52", "X's_neighbours_Å": "C 1.34, C 1.50, C 1.51", "angles_at_X_from_M_degrees": [113, 127], "distances_Å": {"M–X": 1.34}, "Bader_charges": {"M": 0.06, "X": -0.18}, "gap_at_Γ_eV": {"r²SCAN+rVV10": 2.74, "PBE0-D3(BJ)": 4.3}}, "before the top": {"distances_Å": {"M–X": 1.34, "M–Y": 4.09, "Y–H": 1.45, "X–H": 2.68}, "Bader_charges": {"M": 0.05, "X": -0.19, "Y": -0.16, "H": 0.15}, "Y's_neighbours_Å": "H 1.45", "gap_at_Γ_eV": {"r²SCAN+rVV10": 2.76, "PBE0-D3(BJ)": 4.32}}, "top": {"distances_Å": {"M–X": 1.44, "M–Y": 2.79, "Y–H": 2.19, "X–H": 1.12}, "Bader_charges": {"M": -0.07, "X": -0.02, "Y": -0.59, "H": 0.2}, "gap_at_Γ_eV": {"r²SCAN+rVV10": 1.2, "PBE0-D3(BJ)": 2.66}}, "products": {"distances_Å": {"M–X": 1.52, "M–Y": 1.95, "Y–H": 2.35, "X–H": 1.08}, "Bader_charges": {"M": 0.0, "X": 0.0, "Y": -0.15, "H": 0.06}, "Y's_neighbours_Å": "C 1.95", "gap_at_Γ_eV": {"r²SCAN+rVV10": 2.82, "PBE0-D3(BJ)": 4.38}}, "atoms_about_M_at_the_top_Å": "C(M) 0.00 0.00 0.00; H 0.56 0.92 -0.11; C(X) 0.55 -1.18 0.62; C -1.27 -0.23 -0.73; H(H) 0.25 -0.85 1.65; C -0.98 0.43 -2.08; C -1.50 -1.78 -0.58; H 1.38 -0.78 -1.82; C -0.33 -2.39 0.33; C 2.07 -1.32 0.76; C -2.58 0.36 -0.27; H 2.52 -0.32 0.76; H 1.15 2.40 -0.49; Br(Y) 0.46 1.15 2.50; H -1.25 2.53 -0.13; H 2.27 -1.72 1.75; C 0.35 -3.43 -0.56; C 1.57 -2.86 -1.24; C 2.71 -2.20 -0.33; H 2.74 2.03 1.00; C -0.73 -3.04 1.75; C -0.38 -2.18 2.96; H 0.70 -2.08 3.15; H -2.10 2.15 2.56; C -1.18 -1.70 3.91; H -0.09 2.70 4.39; C 0.09 3.71 4.01", "rates": {"25 °C": {"log10_prefactor_per_s": 11.8, "log10_rate_once_there_per_s": -16.8, "log10_rate_at_1_bar_per_s": -23.5, "its_range_over_the_methods": [-30.4, -23.5], "free_energy_of_reaction_eV": 1.19}, "400 °C": {"log10_prefactor_per_s": 12.1, "log10_rate_once_there_per_s": -0.6, "log10_rate_at_1_bar_per_s": -7.8, "its_range_over_the_methods": [-10.9, -7.8], "free_energy_of_reaction_eV": 1.84}, "900 °C": {"log10_prefactor_per_s": 12.1, "log10_rate_once_there_per_s": 4.9, "log10_rate_at_1_bar_per_s": -2.3, "its_range_over_the_methods": [-4.1, -2.3], "free_energy_of_reaction_eV": 2.69}}}}, {"cell": 1, "atoms_M_and_X": [35, 13], "chosen_for": "being typical", "outcome": "The path has 2 saddles. The lowest minimum before its top is no longer the intact molecule. M and X stay bonded in the products.", "over_the_free_gas_and_the_bare_film_eV": {"before the top": {"r²SCAN+rVV10": 0.11, "r²SCAN": 0.53, "rev-vdW-DF2": 0.15, "PBE0-D3(BJ)": 0.22}, "top": {"r²SCAN+rVV10": 1.59, "r²SCAN": 1.99, "rev-vdW-DF2": 1.59, "PBE0-D3(BJ)": 1.6}, "products": {"r²SCAN+rVV10": 1.33, "r²SCAN": 1.71, "rev-vdW-DF2": 1.34, "PBE0-D3(BJ)": 1.18}}, "barrier_eV": {"r²SCAN+rVV10": 1.48, "r²SCAN": 1.46, "rev-vdW-DF2": 1.44, "PBE0-D3(BJ)": 1.37}, "r²SCAN+rVV10": {"zero-point_energies_to_add_eV": {"before the top": 0.17, "top": 0.17, "products": 0.21}, "top's_imaginary_wavenumber_with_the_rest_of_the_film_held_per_cm": 51, "each_step's_start,_saddle_and_end_over_the_path's_start,_at_the_search's_settings,_eV": [[0.0, 0.01, -0.59], [-0.59, 0.9, 0.63]], "bare_film": {"M's_neighbours_Å": "H 1.08, C 1.34, C 1.50", "X's_neighbours_Å": "C 1.34, C 1.46, C 1.52", "angles_at_X_from_M_degrees": [114, 123], "distances_Å": {"M–X": 1.34}, "Bader_charges": {"M": 0.1, "X": -0.17}, "gap_at_Γ_eV": {"r²SCAN+rVV10": 2.74, "PBE0-D3(BJ)": 4.3}}, "before the top": {"distances_Å": {"M–X": 1.51, "M–Y": 3.96, "Y–H": 2.29, "X–H": 1.1}, "Bader_charges": {"M": 0.01, "X": -0.02, "Y": -0.62, "H": 0.12}, "other_bonds_changed": {"made": {"C–C(M)": 1}}, "gap_at_Γ_eV": {"r²SCAN+rVV10": 0.72, "PBE0-D3(BJ)": 1.92}}, "top": {"distances_Å": {"M–X": 1.48, "M–Y": 2.47, "Y–H": 2.23, "X–H": 1.08}, "Bader_charges": {"M": -0.03, "X": 0.04, "Y": -0.38, "H": 0.09}, "gap_at_Γ_eV": {"r²SCAN+rVV10": 0.98, "PBE0-D3(BJ)": 2.45}}, "products": {"distances_Å": {"M–X": 1.54, "M–Y": 1.99, "Y–H": 2.21, "X–H": 1.08}, "Bader_charges": {"M": -0.03, "X": 0.08, "Y": -0.15, "H": 0.0}, "Y's_neighbours_Å": "C 1.99", "gap_at_Γ_eV": {"r²SCAN+rVV10": 2.7, "PBE0-D3(BJ)": 4.29}}, "atoms_about_M_at_the_top_Å": "C(M) 0.00 0.00 0.00; H -0.11 -1.03 0.28; C(X) -1.04 0.55 -0.91; C 1.45 0.44 -0.04; H(H) -1.80 1.02 -0.31; C -0.51 1.71 -1.66; Br(Y) -1.69 0.26 1.78; C 2.34 -0.85 0.18; C -1.89 -0.56 -1.60; C 1.88 1.32 1.15; H -1.01 -2.13 1.08; C 1.92 1.15 -1.48; C 0.75 -2.17 -1.43; H 0.07 1.88 2.02; H 0.31 -0.36 2.79; H 2.33 -1.03 1.25; C -2.57 -1.57 -0.68; C 0.78 1.76 -2.42; C -1.04 -1.17 -2.80; C -0.98 2.94 -1.35; H -2.39 2.76 0.32; C -3.07 0.24 -2.19; C -2.03 3.39 -0.49; H -1.16 1.02 3.82; H -4.06 0.63 0.74; C -4.35 -0.07 -0.06; C -4.14 0.57 -1.42; H -3.06 -1.94 2.56; H -2.47 2.59 2.77; C -0.78 0.32 4.54", "rates": {"25 °C": {"log10_prefactor_per_s": 12.2, "log10_rate_once_there_per_s": -12.8, "log10_rate_at_1_bar_per_s": -25.2, "its_range_over_the_methods": [-31.9, -25.2], "free_energy_of_reaction_eV": 2.02}, "400 °C": {"log10_prefactor_per_s": 12.3, "log10_rate_once_there_per_s": 1.3, "log10_rate_at_1_bar_per_s": -8.9, "its_range_over_the_methods": [-11.8, -8.8], "free_energy_of_reaction_eV": 2.67}, "900 °C": {"log10_prefactor_per_s": 12.4, "log10_rate_once_there_per_s": 6.0, "log10_rate_at_1_bar_per_s": -3.2, "its_range_over_the_methods": [-4.9, -3.2], "free_energy_of_reaction_eV": 3.53}}}}, {"cell": 2, "atoms_M_and_X": [9, 2], "chosen_for": "a low top", "no_result": "r²SCAN+rVV10 gave no result here. The products fell back."}, {"cell": 2, "atoms_M_and_X": [20, 10], "chosen_for": "being typical", "outcome": "The path has one saddle. The barrier counts from another minimum of the molecule's, which lies 0.08 eV under the path's start. With the rest of the film held, the reacting atoms have no unstable vibration at the top, so their softest stands in for it, and any rate is rougher. M and X stay bonded in the products.", "over_the_free_gas_and_the_bare_film_eV": {"before the top": {"r²SCAN+rVV10": -0.4, "r²SCAN": -0.04, "rev-vdW-DF2": -0.34, "PBE0-D3(BJ)": -0.41}, "top": {"r²SCAN+rVV10": 1.93, "r²SCAN": 2.29, "rev-vdW-DF2": 1.86, "PBE0-D3(BJ)": 1.84}, "products": {"r²SCAN+rVV10": 1.84, "r²SCAN": 2.2, "rev-vdW-DF2": 1.78, "PBE0-D3(BJ)": 1.76}}, "barrier_eV": {"r²SCAN+rVV10": 2.33, "r²SCAN": 2.32, "rev-vdW-DF2": 2.2, "PBE0-D3(BJ)": 2.25}, "r²SCAN+rVV10": {"zero-point_energies_to_add_eV": {"before the top": 0.04, "top": 0.18, "products": 0.18}, "bare_film": {"M's_neighbours_Å": "C 1.32, C 1.51, C 1.55", "X's_neighbours_Å": "C 1.32, C 1.49, C 1.49", "angles_at_X_from_M_degrees": [116, 126], "distances_Å": {"M–X": 1.32}, "Bader_charges": {"M": 0.12, "X": -0.22}, "gap_at_Γ_eV": {"r²SCAN+rVV10": 2.04, "PBE0-D3(BJ)": 3.52}}, "before the top": {"distances_Å": {"M–X": 1.32, "M–Y": 4.01, "Y–H": 1.48, "X–H": 2.75}, "Bader_charges": {"M": 0.07, "X": -0.17, "Y": -0.28, "H": 0.22}, "Y's_neighbours_Å": "H 1.48", "gap_at_Γ_eV": {"r²SCAN+rVV10": 1.91, "PBE0-D3(BJ)": 3.38}}, "top": {"distances_Å": {"M–X": 1.51, "M–Y": 2.19, "Y–H": 2.18, "X–H": 1.07}, "Bader_charges": {"M": 0.0, "X": 0.0, "Y": -0.21, "H": 0.07}, "gap_at_Γ_eV": {"r²SCAN+rVV10": 1.78, "PBE0-D3(BJ)": 3.33}}, "products": {"distances_Å": {"M–X": 1.52, "M–Y": 2.16, "Y–H": 2.25, "X–H": 1.08}, "Bader_charges": {"M": -0.02, "X": -0.01, "Y": -0.17, "H": 0.06}, "Y's_neighbours_Å": "C 2.16", "gap_at_Γ_eV": {"r²SCAN+rVV10": 1.93, "PBE0-D3(BJ)": 3.41}}, "atoms_about_M_at_the_top_Å": "C(M) 0.00 0.00 0.00; C(X) -1.03 -0.34 1.06; C 0.55 -1.17 -0.90; C -0.43 1.39 -0.69; H(H) -0.58 -0.21 2.02; H 0.40 2.09 -0.52; Br(Y) 1.28 0.82 1.58; C -2.16 0.68 0.98; C 0.29 -0.87 -2.33; C -1.64 1.90 0.18; C 2.06 -1.35 -0.66; C -1.65 -1.74 1.14; C -0.67 1.39 -2.21; C -0.07 -2.67 -0.66; H 2.13 -1.85 0.32; H 2.85 0.54 0.26; C 2.87 -0.07 -0.62; C -0.31 0.29 -2.91; C -1.40 -2.60 -0.07; H -3.05 -0.19 -0.77; C -3.27 -0.12 0.30; C -1.22 -2.29 2.49; C -3.14 -1.49 0.99; C -2.60 0.95 2.39; H -0.49 -3.09 2.43; C 0.24 2.89 3.12; C -2.15 1.99 3.11; C -1.48 -1.80 3.75; H 0.29 2.18 3.96; C -2.38 -0.68 4.12", "rates": {"25 °C": {"log10_prefactor_per_s": 9.3, "log10_rate_once_there_per_s": -30.1, "log10_rate_at_1_bar_per_s": -31.1, "its_range_over_the_methods": [-37.2, -29.7], "free_energy_of_reaction_eV": 2.5}, "400 °C": {"log10_prefactor_per_s": 10.4, "log10_rate_once_there_per_s": -7.0, "log10_rate_at_1_bar_per_s": -11.6, "its_range_over_the_methods": [-14.3, -10.9], "free_energy_of_reaction_eV": 3.13}, "900 °C": {"log10_prefactor_per_s": 10.7, "log10_rate_once_there_per_s": 0.7, "log10_rate_at_1_bar_per_s": -4.8, "its_range_over_the_methods": [-6.4, -4.5], "free_energy_of_reaction_eV": 3.96}}}}, {"cell": 3, "atoms_M_and_X": [15, 17], "chosen_for": "being typical", "no_result": "r²SCAN+rVV10 gave no result here. The search hadn't ended after 240 DFT calculations."}, {"cell": 3, "atoms_M_and_X": [31, 29], "chosen_for": "a low top", "outcome": "The path has 2 saddles. The lowest minimum before its top is no longer the intact molecule. M and X stay bonded in the products.", "over_the_free_gas_and_the_bare_film_eV": {"before the top": {"r²SCAN+rVV10": -0.78, "r²SCAN": -0.4, "rev-vdW-DF2": -0.75, "PBE0-D3(BJ)": -0.55}, "top": {"r²SCAN+rVV10": 0.34, "r²SCAN": 0.72, "rev-vdW-DF2": 0.44, "PBE0-D3(BJ)": 0.42}, "products": {"r²SCAN+rVV10": -0.24, "r²SCAN": 0.14, "rev-vdW-DF2": -0.15, "PBE0-D3(BJ)": -0.36}}, "barrier_eV": {"r²SCAN+rVV10": 1.13, "r²SCAN": 1.12, "rev-vdW-DF2": 1.18, "PBE0-D3(BJ)": 0.97}, "r²SCAN+rVV10": {"zero-point_energies_to_add_eV": {"before the top": 0.15, "top": 0.16, "products": 0.18}, "top's_imaginary_wavenumber_with_the_rest_of_the_film_held_per_cm": 26, "each_step's_start,_saddle_and_end_over_the_path's_start,_at_the_search's_settings,_eV": [[0.0, 0.44, -0.32], [-0.32, 0.84, 0.25]], "bare_film": {"M's_neighbours_Å": "H 1.09, C 1.35, C 1.45", "X's_neighbours_Å": "H 1.09, C 1.35, C 1.50", "angles_at_X_from_M_degrees": [118, 125], "distances_Å": {"M–X": 1.35}, "Bader_charges": {"M": -0.05, "X": -0.07}, "gap_at_Γ_eV": {"r²SCAN+rVV10": 2.22, "PBE0-D3(BJ)": 3.67}}, "before the top": {"distances_Å": {"M–X": 1.5, "M–Y": 5.47, "Y–H": 3.69, "X–H": 1.09}, "Bader_charges": {"M": -0.1, "X": -0.01, "Y": -0.79, "H": 0.07}, "gap_at_Γ_eV": {"r²SCAN+rVV10": 0.66, "PBE0-D3(BJ)": 1.92}}, "top": {"distances_Å": {"M–X": 1.5, "M–Y": 3.24, "Y–H": 3.43, "X–H": 1.09}, "Bader_charges": {"M": 0.04, "X": 0.01, "Y": -0.64, "H": 0.05}, "gap_at_Γ_eV": {"r²SCAN+rVV10": 0.68, "PBE0-D3(BJ)": 1.99}}, "products": {"distances_Å": {"M–X": 1.53, "M–Y": 2.02, "Y–H": 3.2, "X–H": 1.09}, "Bader_charges": {"M": 0.0, "X": 0.03, "Y": -0.19, "H": 0.02}, "Y's_neighbours_Å": "C 2.02", "gap_at_Γ_eV": {"r²SCAN+rVV10": 2.32, "PBE0-D3(BJ)": 3.84}}, "atoms_about_M_at_the_top_Å": "C(M) 0.00 0.00 0.00; H 0.86 0.11 -0.65; C -0.02 -1.02 0.92; C(X) -1.16 0.93 -0.21; H -1.98 0.33 -0.65; H(H) -1.56 1.23 0.77; C -1.18 -1.04 1.86; H -1.28 -1.52 -1.46; C 0.96 -2.07 1.01; C -0.89 2.17 -1.09; H 0.98 -1.62 -1.82; H 0.16 2.45 -0.97; H 1.29 0.14 -2.46; H 0.74 0.52 2.80; H -0.46 1.68 2.40; H 2.62 -0.10 1.74; C -1.26 -0.17 2.97; Br(Y) 1.59 2.44 1.43; C -0.25 0.88 3.12; H -1.48 3.00 -0.70; C -1.21 1.95 -2.54; H -3.86 0.67 1.73; H -3.18 1.96 -2.13; H 3.42 2.54 -0.71; H 0.70 4.31 -0.10; H 2.68 3.86 0.12; H 3.69 1.60 2.64; H 0.71 3.39 3.94", "rates": {"25 °C": {"log10_prefactor_per_s": 11.7, "log10_rate_once_there_per_s": -7.3, "log10_rate_at_1_bar_per_s": -7.3, "its_range_over_the_methods": [-10.0, -5.2], "free_energy_of_reaction_eV": 0.41}, "400 °C": {"log10_prefactor_per_s": 11.7, "log10_rate_once_there_per_s": 3.3, "log10_rate_at_1_bar_per_s": 0.9, "its_range_over_the_methods": [-1.9, 0.9], "free_energy_of_reaction_eV": 1.03}, "900 °C": {"log10_prefactor_per_s": 11.7, "log10_rate_once_there_per_s": 6.9, "log10_rate_at_1_bar_per_s": 2.5, "its_range_over_the_methods": [0.9, 2.5], "free_energy_of_reaction_eV": 1.85}}}}, {"cell": 3, "atoms_M_and_X": [33, 13], "chosen_for": "low products", "outcome": "By DFT, the molecule gives its H to M first, so only these products are given, as DFT relaxed them from the potential's. M and X stay bonded in the products.", "over_the_free_gas_and_the_bare_film_eV": {"products": {"r²SCAN+rVV10": -1.81, "r²SCAN": -1.44, "rev-vdW-DF2": -1.71, "PBE0-D3(BJ)": -1.89}}, "r²SCAN+rVV10": {"zero-point_energies_to_add_eV": {"products": 0.2}, "bare_film": {"M's_neighbours_Å": "H 1.09, C 1.37, C 1.58", "X's_neighbours_Å": "C 1.37, C 1.52, C 1.53", "angles_at_X_from_M_degrees": [108, 127], "distances_Å": {"M–X": 1.37}, "Bader_charges": {"M": -0.1, "X": 0.04}, "gap_at_Γ_eV": {"r²SCAN+rVV10": 2.22, "PBE0-D3(BJ)": 3.67}}, "products": {"distances_Å": {"M–X": 1.61, "M–Y": 2.01, "Y–H": 3.6, "X–H": 1.07}, "Bader_charges": {"M": -0.04, "X": -0.02, "Y": -0.23, "H": 0.07}, "Y's_neighbours_Å": "C 2.01", "gap_at_Γ_eV": {"r²SCAN+rVV10": 2.16, "PBE0-D3(BJ)": 3.6}}, "atoms_about_M_in_the_products_Å": "C(M) 0.00 0.00 0.00; H -0.95 0.51 -0.07; C 0.51 0.01 1.50; C(X) 1.07 0.84 -0.86; Br(Y) -0.61 -1.75 -0.77; H(H) 0.48 1.65 -1.23; H 1.78 -1.31 -0.35; C 1.99 0.24 1.14; C 1.99 1.43 0.22; C -0.31 1.22 2.26; H 1.43 2.23 0.71; C 1.80 0.25 -2.06; C 2.52 -1.05 0.40; H 1.51 -0.81 -2.20; C -1.52 1.82 1.58; C 0.57 -1.07 2.64; H 1.32 -2.59 1.13; C -1.77 2.90 -0.61; C -1.64 1.17 -2.83; C -0.67 2.15 -2.67; C -0.80 3.10 -1.61; C 1.47 0.98 -3.38; C 3.36 0.20 -1.80; C 3.47 1.89 0.11; C 0.56 2.02 -3.52; H 1.21 -3.99 -0.45; C 0.20 4.20 -1.47; H 1.16 3.92 -1.94", "rates": {"25 °C": {"free_energy_of_reaction_eV": -1.15}, "400 °C": {"free_energy_of_reaction_eV": -0.53}, "900 °C": {"free_energy_of_reaction_eV": 0.27}}}}], "run_times": ["r²SCAN+rVV10 relaxation of the film alone, in VASP, 3 runs (150 atoms): 166 to 222 s each on 16 vCPUs (AMD EPYC).", "a search for the reaction's paths with the learned potential PET-MAD and D3(BJ), 3 runs (152 atoms): 10,434 to 15,191 s each on 8 vCPUs (AMD EPYC, Intel Xeon).", "r²SCAN+rVV10 search for the saddle and its two sides, in VASP, with the learned potential PET-MAD choosing the steps, 8 runs (152 atoms): 1,647 to 13,267 s each on 16 vCPUs (AMD EPYC, Intel Xeon).", "r²SCAN+rVV10 relaxation of the products, in VASP, with the learned potential PET-MAD choosing the steps, 8 runs (152 atoms): 153 to 1,167 s each on 16 vCPUs (AMD EPYC, Intel Xeon).", "single points in r²SCAN+rVV10, then rev-vdW-DF2, then r²SCAN, then PBE0-D3(BJ), in VASP, 20 runs (2 to 152 atoms): 338 to 1,504 s each on 16 vCPUs (AMD EPYC, Intel Xeon).", "r²SCAN+rVV10 vibrations of the reacting atoms, by finite differences, in VASP, 22 runs (150 to 152 atoms): 448 to 1,831 s each on 16 vCPUs (AMD EPYC, Intel Xeon).", "r²SCAN+rVV10 single points with no spin, opposed spins and as a triplet, in VASP, 11 runs (152 atoms): 356 to 776 s each on 16 vCPUs (AMD EPYC, Intel Xeon).", "r²SCAN+rVV10 relaxation of the film once the gas is taken out, in VASP, with the learned potential PET-MAD choosing the steps, 6 runs (150 atoms): 133 to 278 s each on 16 vCPUs (AMD EPYC, Intel Xeon).", "r²SCAN+rVV10 relaxation and vibrations of the free gas, in VASP (2 atoms): 370 s on 16 vCPUs (AMD EPYC)."]}